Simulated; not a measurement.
{"material": "amorphous Si₄₄Se₅₆", "nominal_atomic_percent": {"Se": 56.0, "Si": 44.0}, "how_its_cells_were_made": "A learned potential (a NEP) cooled 6 melts of about 100 atoms (starting temperature 1200 K) at 0.7 K/ps, under 0.3 GPa, and another, PET-MAD, annealed them. VASP, in r²SCAN+rVV10 without spin, then relaxed each glass's atoms and volume at 0 K. The melts were cooled under a load, which was chosen to bring six trial glasses near their measured densities. So fast a quench leaves more disorder than a real glass has, and the composition may really crystallise or unmix.", "cell": "Number 2 of 6. One cell's values scatter about the glass's.", "atoms_in_the_cell": {"Se": 56, "Si": 44}, "structure": {"method": "A learned potential's quench, last relaxed in r²SCAN+rVV10 by our DFT code.", "cubic_cell_side_angstrom": 14.93, "positions_angstrom": {"Se": [[9.87, 0.07, 11.53], [11.03, 7.45, 4.59], [10.21, 6.11, 11.97], [1.6, 12.22, 10.58], [7.46, 13.34, 2.5], [6.56, 1.18, 4.3], [4.48, 0.84, 7.25], [2.02, 13.45, 1.9], [0.94, 9.79, 6.03], [2.18, 2.05, 0.9], [14.84, 0.89, 10.76], [14.93, 6.85, 3.41], [3.64, 1.46, 11.15], [4.94, 13.72, 14.6], [7.39, 1.67, 13.42], [1.53, 5.25, 13.79], [13.95, 2.81, 14.38], [10.33, 14.62, 0.14], [1.52, 14.44, 13.51], [12.78, 11.58, 4.95], [6.22, 14.01, 10.85], [10.86, 11.87, 2.03], [5.21, 10.87, 11.83], [11.92, 13.24, 8.31], [9.94, 3.2, 10.05], [0.02, 10.53, 2.44], [12.76, 9.48, 8.16], [8.14, 12.28, 13.62], [13.75, 14.89, 1.64], [11.71, 3.77, 5.69], [7.7, 5.46, 5.94], [14.57, 5.8, 7.16], [0.98, 13.63, 5.64], [7.65, 6.25, 9.57], [13.95, 7.14, 10.87], [4.51, 12.73, 4.62], [11.87, 0.34, 5.45], [1.26, 4.36, 10.25], [9.36, 12.44, 5.62], [8.22, 1.12, 7.63], [11.56, 9.56, 11.83], [3.92, 4.54, 6.27], [14.55, 3.14, 3.34], [7.64, 4.89, 2.1], [13.33, 12.64, 12.05], [9.0, 9.12, 14.87], [4.77, 4.86, 10.47], [11.02, 6.62, 0.83], [8.16, 9.64, 3.5], [14.31, 8.45, 14.84], [1.1, 2.23, 7.06], [12.98, 3.18, 8.9], [3.65, 9.26, 3.43], [10.79, 3.19, 13.67], [11.02, 6.5, 8.24], [3.12, 10.32, 14.71]], "Si": [[1.63, 1.37, 12.17], [6.41, 1.83, 6.45], [4.73, 11.25, 2.86], [7.86, 2.35, 9.56], [10.7, 2.98, 1.04], [11.49, 13.11, 6.07], [12.05, 7.37, 12.11], [6.53, 4.3, 9.13], [3.74, 12.16, 0.91], [8.57, 4.34, 4.1], [12.48, 4.91, 7.5], [6.11, 4.1, 6.82], [13.33, 9.3, 10.37], [6.07, 12.7, 12.79], [13.55, 11.65, 8.27], [9.74, 5.45, 9.82], [0.14, 3.88, 8.31], [9.63, 1.22, 13.5], [2.31, 12.65, 4.05], [8.36, 2.71, 1.42], [14.08, 5.08, 2.23], [3.25, 3.31, 9.82], [14.41, 11.41, 10.43], [14.89, 1.9, 1.46], [11.77, 4.78, 2.11], [8.64, 2.02, 3.66], [1.34, 2.96, 13.89], [7.14, 10.57, 14.82], [6.96, 11.1, 2.2], [7.67, 0.76, 11.33], [3.26, 2.76, 7.53], [14.42, 5.11, 14.83], [11.56, 0.9, 1.66], [14.69, 11.75, 6.21], [10.74, 5.19, 4.17], [11.55, 8.28, 2.5], [13.93, 8.52, 2.18], [1.75, 10.38, 3.98], [5.2, 9.49, 13.75], [12.87, 6.79, 14.23], [9.82, 9.82, 1.95], [0.34, 13.77, 11.71], [9.5, 13.15, 3.44], [10.43, 0.4, 3.67]]}}, "density": {"method": "The volume that VASP's r²SCAN+rVV10 gave after the learned potential's quench.", "known_error": "It was about 4% under the measured density in 32 chalcogenide glasses and films.", "g_per_cm3": 2.82}, "thermal_conductivity": {"method": "Calculated by the harmonic theory of Allen and Feldman, in r²SCAN+rVV10 without spin, by our plane-wave PAW DFT code. That relaxed the cell's atoms again at its volume, to 0.003 eV/Å, and found its force constants by perturbation theory, at 300 eV and Γ. They were interpolated to 4×4×4 wavevectors, with the long-ranged forces of the Born charges. A mode's diffusivity sums its couplings to the others by the heat flux, and we gave that sum's delta function a Gaussian's standard deviation of 0.58 meV, which is four spacings of the lower half of the modes. The modes have Bose–Einstein statistics, and the structure is frozen at every temperature. Anharmonicity, the long free paths of sound waves, any electrons' heat and a film's interfaces are left out.", "known_error": "It usually reads low, and it failed its check on changes. For about 35 chalcogenide glasses and films at room temperature, it gave a median of about 0.75 of the measured value, and 0.6 to 1.15 for eight in ten. Most bulk selenides read about 0.7, as did Ge₂Sb₂Te₅, the best-measured film, while one laboratory's films and two Te-rich glasses mostly read high. It followed the changes among bulk Ge–Ga–Se glasses, but among like tellurides it did worse than assuming none. Other temperatures are unchecked, and many such glasses soften or crystallise below 600 K.", "at_300_k_w_per_m_k": 0.151, "along_x_y_and_z_at_300_k_w_per_m_k": [0.167, 0.135, 0.153], "by_temperature_w_per_m_k": {"100 K": 0.12, "150 K": 0.135, "200 K": 0.143, "250 K": 0.148, "300 K": 0.151, "400 K": 0.155, "500 K": 0.157, "600 K": 0.158}}, "dielectric_response": {"method": "Perturbation theory in r²SCAN+rVV10 by our DFT code, on one shifted k-point, with the ions' part from the harmonic modes at Γ. One soft mode can dominate that part in a cell.", "known_error": "These weren't checked against measurements, and defect levels in a quenched cell's gap can inflate them. In 99 chalcogenide cells the electronic constant was a median 6% above that of a method in VASP, and the static one 9%.", "electronic_dielectric_constant": 4.76, "static_dielectric_constant": 5.99, "mean_born_charges_e": {"Se": -1.16, "Si": 1.48}}, "run_times": ["r²SCAN+rVV10 relaxation, perturbation theory with a field and Allen–Feldman sums in our DFT code (100 atoms): 821 s on 16 vCPUs (AMD EPYC)."]}